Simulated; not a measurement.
{"formula": "Ga2SiS", "space_group": "I-42d", "property": "point defect", "of": {"defect": "B on Si's site"}, "method": {"name": "HSE06 supercell at one k-point, with the atoms held where r²SCAN left them after a search in PBEsol, and corrected for its size", "program": "VASP 6.6.1, with our DFT code for the band gap and the permittivities, and pydefect 0.10.1 for the correction"}, "notes": ["Charges from +1 to −1 were calculated, in a supercell of 48 atoms whose images lie 10.4 Å apart. There, at one mean-value k-point, away from Γ, VASP relaxed seven defect structures with PBEsol, and then, with r²SCAN, the best at each charge that the defect held. A relaxation stops, often at its first step in the second functional, once it is predicted to gain under 4 meV more in the first or 8 meV in the second, and that gain is counted. One that runs out of steps may have up to 50 meV left. The size correction (after Kumagai and Oba) uses a static permittivity of 13.5 to 14.8 by axis.", "Only the nearest neighbours are listed, so longer bonds may be left out.", "A shallow level's depth isn't the hybrid's own, since the model takes its mass and permittivity from the study in r²SCAN.", "The remaining notes are on the crystal's structure and ground state.", "The gap in r²SCAN is typically 20 to 30% too narrow, by our tests."], "caution": "Some of these results are doubtful; see the notes after them.", "structure": {"cell": {"a": 5.536, "c": 11.236}, "sites": [["Ga", "8d", 0.2392, 0.25, 0.125], ["Si", "4a", 0, 0, 0], ["S", "4b", 0, 0, 0.5]], "relaxed_in": "r²SCAN", "starting_structure": "a calculated one from the Alexandria database"}, "values": {"host_band_gap_eV": 2.12, "stable_charges": [0, -1], "transition_levels": [{"charges": "0/-1", "above_valence_band_eV": 0.04, "below_conduction_band_eV": 2.07, "kind": "shallow acceptor"}]}, "ground_state": {"method": "r²SCAN", "program": "our DFT code", "energy_above_hull_meV_per_atom": 51, "magnetic_order": "none"}, "notes_on_the_results": {"notes": ["VASP then ran HSE06 on two of the defect's structures and on the perfect cell, with the atoms held. Those are the states that were stable in r²SCAN or might become so, and the hybrid hasn't tested any other charge. The valence-band top is the perfect cell's highest level, moved by r²SCAN's step from its k-point to the true top, and the gap of 2.1 eV is HSE06's by our DFT code.", "As the Fermi level rises through the gap, the defect's charge goes from 0 to −1. (0/−1) is shallow: no deeper state of its hole was found, and a hydrogen-like model with a calculated band mass of 0.63 free-electron masses binds it by roughly 0.044 eV. No positive state was found to be stable in the gap.", "Counting from the valence-band top, the study from r²SCAN's energies, in the same gap, has (0/−1) shallow, about 0.044 eV from the valence-band top by a hydrogen-like model.", "At a charge of −1, it has 4 Ga at 2.07 Å, where Si had 4 Ga at 2.38 Å.", "In HSE06 some of the charge is in a band at a charge of 0, so that state is left out.", "These further numbers aren't settled. A state at a charge of 0 isn't counted, since some of the charge is in a band. If it is counted, then by HSE06's own states, at 0 and −1, (0/−1) lies 0.24 eV above the valence-band top. The energy of so spread a hole depends on the cell. At its one k-point, the perfect crystal's highest filled level lies 0.09 eV below the valence-band top, and the hole gains up to 0.13 eV by exchange with itself."], "on_the_method": {"known_error": "Only two deep acceptors' levels were checked, which were 0.06 and 0.13 eV deeper than measured."}}, "run_times": {"this_property": ["Our DFT code, r²SCAN single point (8 atoms, 75 k-points): 6 s on 4 vCPUs (AMD EPYC).", "Our DFT code, HSE06 single point with band energies (8 atoms, 75 k-points, bands at 2 k-points): 42 s on 16 vCPUs (AMD EPYC).", "Our DFT code, r²SCAN single point with band energies (8 atoms, 147 k-points, bands at 4 k-points): 6 s on 4 vCPUs (Intel Xeon 6975P-C).", "Our DFT code, r²SCAN DFPT Γ-point phonons, permittivity and Born charges with their ground state (8 atoms, 5×5×5 k-mesh, 9×9×9 k-mesh for the density and further k-points of its own for the field's response): 46 s on 16 vCPUs (AMD EPYC).", "pydefect, finite-size charge corrections, 7 runs: 2 to 3 s each on 4 vCPUs, summing to 15 s.", "Its runs, timed or not, include those on the perfect crystal, and the semilocal search for the defect's structures."]}}